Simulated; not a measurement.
{"formula": "La2Rh2Ir3B4", "space_group": "Fmmm", "property": "relaxed structure and formation energy", "method": {"name": "r²SCAN", "program": "dft", "known_error": "On alloys and other crystals with few anions or none in our tests, it missed measured formation enthalpies by 0.05 eV per atom and volumes by 1.5% on average. Its competing phases and elements may have used any of our builds. Put on one zero, their energies agreed within 0.13 meV per atom in nine of ten, but about one magnetic run in fifty ended in another state."}, "notes": ["A learned potential took the relaxation's first steps, and DFT finished it. No distortion of lower symmetry was looked for, except any that an order of spins or orbitals brings, so the crystal may be unstable against one.", "The values with spin–orbit coupling rest on a further run, with no atom moved. All the others leave it out.", "The hull is built from a list of measured and predicted phases of these elements, in the same method. Most of those were relaxed by a learned potential and then loosely by DFT, which in a few left the potential's cell as it was.", "In our tests the cohesive energies of 22 transition metals missed by 0.4 eV per atom on average, and a compound carries its elements' errors in proportion.", "The states at the Fermi level are averaged over about 0.1 eV.", "A label such as Ir1 counts that element's sites, in the structure's order.", "The formation energy is relative to double hcp La, fcc Rh, fcc Ir and α-rhombohedral B.", "Our list of phases has no other structure of this formula, so none was compared."], "values": {"formation_energy_eV_per_atom": -0.816, "energy_above_hull_meV_per_atom": 0, "cohesive_energy_eV_per_atom": 6.71, "band_gap_eV": 0.0, "states_at_fermi_level_per_eV_per_atom": 0.33, "unenhanced_sommerfeld_coefficient_mJ_per_K2_per_mol_of_atoms": 0.77, "density_g_per_cm3": 11.58, "volume_Å3_per_atom": 14.39, "magnetic_order": "none", "formation_energy_with_spin_orbit_eV_per_atom": -0.808, "band_gap_with_spin_orbit_eV": 0.0, "states_at_fermi_level_with_spin_orbit_per_eV_per_atom": 0.35, "dimensions_of_bonding": 3, "is_polar": false, "nearest_neighbours_Å": {"Ir–B": 2.13, "Rh–B": 2.22, "La–B": 3.04}, "neighbours": {"La": "8 B (2 at 3.04, 4 at 3.20 and 2 at 3.44 Å), 6 Ir (4 at 3.13 and 2 at 3.19 Å), 3 La (1 at 3.21 and 2 at 3.70 Å) and 4 Rh at 3.30 Å", "Rh": "4 B at 2.22 Å, 2 Rh at 2.76 Å, 4 Ir (2 at 2.83 and 2 at 2.88 Å) and 4 La at 3.30 Å", "Ir1": "4 B at 2.20 Å, 4 Rh at 2.88 Å and 4 La at 3.19 Å", "Ir2": "4 B at 2.13 Å, 2 Ir at 2.76 Å, 2 Rh at 2.83 Å and 4 La at 3.13 Å", "B": "3 Ir (2 at 2.13 and 1 at 2.20 Å), 2 Rh at 2.22 Å and 3 La (1 at 3.04 and 2 at 3.20 Å)"}, "lowest_mixture_of_other_formulas": [{"formula": "LaIr2B2", "space_group": "Fddd", "share_of_atoms": 0.606, "formation_energy_eV_per_atom": -0.848, "structure_is_by_analogy": true}, {"formula": "La2Rh9B6", "space_group": "P6/mmm", "share_of_atoms": 0.206, "formation_energy_eV_per_atom": -0.709, "structure_is_from": "the Materials Project"}, {"formula": "LaRh3B", "space_group": "Pm-3m", "share_of_atoms": 0.121, "formation_energy_eV_per_atom": -0.733, "structure_is_from": "the Materials Project"}, {"formula": "La2Ir5B4", "space_group": "Fmmm", "share_of_atoms": 0.067, "formation_energy_eV_per_atom": -0.805, "structure_is_by_analogy": true}], "energy_above_that_mixture_meV_per_atom": -13}, "structure": {"cell": {"a": 5.523, "b": 10.11, "c": 11.336}, "sites": [["La", "8i", 0, 0, 0.3583], ["Rh", "8e", 0.25, 0.25, 0], ["Ir", "4a", 0, 0, 0], ["Ir", "8f", 0.25, 0.25, 0.25], ["B", "16m", 0, 0.1602, 0.131]], "relaxed_in": "r²SCAN", "before_relaxation": {"source": "a calculated one from the Open Quantum Materials Database", "space_group": "Fmmm", "cell": {"a": 5.543, "b": 10.152, "c": 11.377}, "sites": [["La", "8i", 0, 0, 0.3577], ["Rh", "8e", 0.25, 0.25, 0], ["Ir", "4a", 0, 0, 0], ["Ir", "8f", 0.25, 0.25, 0.25], ["B", "16m", 0, 0.159, 0.1314]]}}, "notes_on_the_results": {"notes": ["The relaxed crystal is itself among the listed phases, one from OQMD.", "No lower state came from starting with parallel spins."]}, "run_times": {"relaxation_and_ground_state": ["The learned potential PET-MAD, first guess at the structure, which DFT may not use (11 atoms): 12 s on 4 vCPUs (AMD EPYC).", "r²SCAN single point, 4 runs (11 atoms): from 14 s (240 k-points, light settings) to 28 s (240 k-points, spin-polarised, light settings) on 4 vCPUs (AMD EPYC), summing to 85 s.", "r²SCAN single point (11 atoms, 640 k-points): 12 s on 16 vCPUs (AMD EPYC).", "r²SCAN relaxation (11 atoms, 256 k-points, 6 steps): 12 s on 16 vCPUs (AMD EPYC).", "r²SCAN single point with band energies (11 atoms, 7×7×7 k-mesh, bands at 258 k-points): 12 s on 16 vCPUs (AMD EPYC).", "r²SCAN single point with density of states (11 atoms, 162 k-points, 1,296-point k-mesh for the density of states): 11 s on 16 vCPUs (AMD EPYC).", "r²SCAN+SOC single point with density of states (11 atoms, 162 k-points, 1,296-point k-mesh for the density of states): 36 s on 16 vCPUs (AMD EPYC).", "Together these used 29 vCPU-minutes."]}}